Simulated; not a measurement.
{"formula": "Li2FeCrO4", "space_group": "P-1", "property": "a calculation that gave no result", "of": {"calculation": "magnetocrystalline anisotropy", "settings": {"functional": "r2SCAN", "self-consistent": false}}, "method": {"name": "magnetocrystalline anisotropy, for the crystal as relaxed in r²SCAN+U (U = 2.5 eV on Fe and 1 eV on Cr)", "program": "dft"}, "notes": ["The remaining notes are on the crystal's structure and ground state.", "In our tests on oxides, the gap in r²SCAN with a U missed measured ones by 0.5 eV on average, and was about as often too wide as too narrow.", "r²SCAN+U can choose the wrong magnetic order, or give one to a crystal that really has none."], "caution": "The crystal's structure or ground state is in some doubt; see the notes after the results.", "structure": {"cell": {"a": 5.096, "b": 5.85, "c": 7.756, "alpha": 79.05, "beta": 77.45, "gamma": 73.29}, "sites": [["Li", "1a", 0, 0, 0], ["Li", "1c", 0, 0.5, 0], ["Li", "2i", 0.002, 0.6639, 0.3347], ["Li", "2i", 0.0023, 0.8318, 0.6679], ["Fe", "1f", 0.5, 0, 0.5], ["Fe", "2i", 0.4999, 0.8298, 0.1664], ["Cr", "1h", 0.5, 0.5, 0.5], ["Cr", "2i", 0.4999, 0.6689, 0.8333], ["O", "2i", 0.2692, 0.9939, 0.7498], ["O", "2i", 0.2696, 0.825, 0.4158], ["O", "2i", 0.2697, 0.1645, 0.083], ["O", "2i", 0.2735, 0.6564, 0.0783], ["O", "2i", 0.2742, 0.5003, 0.7449], ["O", "2i", 0.2738, 0.3329, 0.4121]], "relaxed_in": "r²SCAN+U (U = 2.5 eV on Fe and 1 eV on Cr)", "starting_structure": "a calculated one from the Materials Project"}, "ground_state": {"method": "r²SCAN+U", "program": "dft", "energy_above_hull_meV_per_atom": 12, "magnetic_order": "ferrimagnetic", "kind_of_order_is_decided_in_this_method": false}, "notes_on_the_results": {"notes": ["The anisotropy is not settled, since the spins' response to spin–orbit coupling comes out unstable. An unstable response may be the method's fault, or the calculated collinear order may be no minimum.", "The remaining notes are on the crystal's structure and ground state.", "The magnetic order is undecided, since the lowest states are too close to rank with confidence.", "The gap depends on the order: in r²SCAN+U and on the same k-points, another state, with opposed spins and no net moment, has a gap that is 0.09 eV wider."]}, "run_times": {"this_calculation": ["r²SCAN single point with force-theorem magnetic anisotropy, stopped by an error, 3 runs (24 atoms, 60 k-points, spin-polarised): 39 s to 2.2 min each on 16 vCPUs (Intel Xeon), summing to 3.9 min."]}}